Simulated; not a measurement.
{"formula": "Sr3W2O9", "space_group": "R-3c", "property": "band gap", "method": {"name": "HSE06, without phonons or spin–orbit coupling, but for the values that name the coupling", "program": "dft"}, "notes": ["HSE06's band edges were sought on its k-mesh, at points where the ground state's bands lie at or near their edges, and where its own levels pointed to a narrower gap. So a place that symmetry doesn't fix is usually taken from those bands, and is only rough.", "The change that spin–orbit coupling makes to the gap is from HSE06 made self-consistent with it.", "Coordinates of k are in the reciprocal axes of the conventional cell."], "values": {"band_gap_eV": 4.94, "gap_type": "indirect", "valence_top_at": "Γ", "conduction_bottom_at": "near k = (0.17, 0.3, 0.01)", "least_direct_gap_eV": 5.02, "least_direct_gap_at": "near k = (0.15, 0.08, 0.05)", "band_gap_with_spin_orbit_eV": 4.9, "least_direct_gap_with_spin_orbit_eV": 4.97}, "structure": {"cell": {"a": 9.769, "c": 13.559}, "sites": [["Sr", "18e", 0.3253, 0, 0.25], ["W", "12c", 0, 0, 0.1424], ["O", "18e", 0.8493, 0, 0.25], ["O", "36f", 0.005, 0.1706, 0.4132]], "relaxed_in": "r²SCAN", "starting_structure": "a calculated one from the Materials Project"}, "ground_state": {"method": "r²SCAN", "program": "dft", "energy_above_hull_meV_per_atom": 68, "band_gap_eV": 3.86, "band_gap_with_spin_orbit_eV": 3.8, "magnetic_order": "none"}, "notes_on_the_results": {"on_the_method": {"known_error": "In our tests on 35 oxides of early transition metals to which it gave over 4 eV, HSE06's gap was always wider than the measured one, mostly an edge of absorption, by 1.0 eV on average."}}, "run_times": {"this_property": ["HSE06 single point with band energies, 2 runs (28 atoms, 3×3×3 k-mesh): 55 s (bands at 5 k-points) and 57 s (bands at 2 k-points) on 16 vCPUs (AMD EPYC).", "HSE06+SOC single point with band energies (28 atoms, 3×3×3 k-mesh, bands at 2 k-points): 6.6 min on 16 vCPUs (AMD EPYC).", "Together these used 2.3 vCPU-hours."]}}